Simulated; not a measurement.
{"formula": "CdC6O4Cl2·3H2O", "space_group": "C2/c", "property": "spin–orbit splittings at the band edges", "method": {"name": "r²SCAN with spin–orbit coupling", "program": "dft", "known_error": "In our tests on 11 semiconductors with no atom heavier than tellurium, r²SCAN's split-off energies were typically 5% under the measured ones (in Carrier and Wei, arXiv:cond-mat/0403409), while its gaps are usually too narrow, and its spin splittings have had only one test against measurement (Sakano et al., arXiv:1205.3005)."}, "notes": ["The bands, and so the gap, were made self-consistent with spin–orbit coupling, with no atom moved.", "The crystal has an inversion, which with time reversal keeps every level twofold, so no band's spins are split.", "Coordinates of k are in the reciprocal axes of the conventional cell.", "The remaining notes are on the crystal's structure and ground state.", "The gap of an oxide of Zn, Cd, In or tetravalent Sn in r²SCAN+rVV10 is often half the real one."], "values": {"r²SCAN_gap_without_the_coupling_eV": 1.37, "r²SCAN_gap_with_the_coupling_eV": 1.37, "valence_top_at": "near k = (0.44, 0.67, −0.17)", "conduction_bottom_at": "zone-boundary point k = (0, 1, 0)", "valence_spin_splitting_meV": 0, "valence_spin_splitting_coefficient_α_eV_Å": 0, "conduction_spin_splitting_meV": 0, "conduction_spin_splitting_coefficient_α_eV_Å": 0}, "structure": {"cell": {"a": 4.727, "b": 14.462, "c": 14.026, "beta": 91.37}, "sites": [["Cd", "4e", 0, 0.1089, 0.25], ["H", "8f", 0.1015, 0.4981, 0.8552], ["H", "8f", 0.1243, 0.2004, 0.7896], ["H", "8f", 0.184, 0.0706, 0.6929], ["C", "8f", 0.0369, 0.3197, 0.4813], ["C", "8f", 0.0624, 0.2462, 0.4178], ["C", "8f", 0.2006, 0.325, 0.5655], ["O", "4e", 0, 0.8385, 0.25], ["O", "8f", 0.0995, 0.2331, 0.1533], ["O", "8f", 0.1644, 0.3837, 0.6298], ["O", "8f", 0.2155, -0.0065, 0.173], ["Cl", "8f", 0.2239, 0.4014, 0.0405]], "relaxed_in": "r²SCAN+rVV10", "starting_structure": "a calculated one from the Materials Cloud three-dimensional crystals database, as copied in the data set Massive Atomic Diversity"}, "ground_state": {"method": "r²SCAN+rVV10", "program": "dft", "energy_above_hull_meV_per_atom": 218, "magnetic_order": "none"}, "notes_on_the_results": {"notes": ["Without the coupling, neither edge is a threefold level that lies clear of the other bands, so no split-off energy is given."]}, "run_times": {"this_property": ["r²SCAN single point, 2 runs (44 atoms): 7 s (24 k-points) and 13 s (80 k-points) on 16 vCPUs (AMD EPYC).", "r²SCAN single point with band energies, 3 runs (44 atoms, 24 k-points): from 9 s (bands at 8 k-points) to 18 s (bands at 56 k-points) on 16 vCPUs, summing to 41 s.", "r²SCAN+SOC single point with band energies (44 atoms, 24 k-points, with a search for the band edges over many further k-points): 43 s on 16 vCPUs (AMD EPYC).", "Together these used 28 vCPU-minutes."]}}